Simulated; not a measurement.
{"formula": "C4H9ClN2", "space_group": "C2/c", "property": "refractive index and optical absorption", "method": {"name": "r²SCAN+rVV10 by independent particles, moved to HSE06's gap, without excitons, local fields, phonons or spin–orbit coupling", "program": "dft", "known_error": "In our tests on three crystals of molecules or rare-gas atoms the refractive index was 6 to 9% too high, partly because their relaxed cells are denser than the measured ones."}, "notes": ["The onsets rest on HSE06's gap, which is too narrow in such crystals, and leave out excitons, which lower a real edge and so take back much of that error, or reverse it. In our two tests, that gap lay 0.3 and 0.4 eV above the measured edge of absorption.", "The remaining notes are on the crystal's structure and ground state.", "In a crystal of molecules, the gap in r²SCAN+rVV10 was typically 35 to 45% narrower than by G₀W₀ in our tests."], "values": {"refractive_index_at_long_wavelengths": 1.65, "electronic_permittivity": 2.72, "refractive_index_at_589_nm": 1.67, "refractive_index_at_589_nm_by_polarisation": {"along b": 1.65, "nearly perpendicular to the bc plane": 1.66, "at 8° from c": 1.7}, "birefringence_at_long_wavelengths": 0.048, "birefringence_at_589_nm": 0.051, "abbe_number": 46, "onset_of_direct_absorption_at_1_per_μm_eV": 5.79, "onset_above_band_gap_eV": 0.1, "onset_of_direct_absorption_at_10_per_μm_eV": 6.35, "direct_absorption_at_589_nm_per_μm": 0, "efficiency_of_an_ideal_solar_cell_0.5_μm_thick_by_direct_absorption_percent": 0.0}, "structure": {"cell": {"a": 11.5, "b": 10.603, "c": 10.693, "beta": 117.63}, "sites": [["C", "8f", 0.1087, 0.0007, 0.4352], ["C", "8f", 0.1356, 0.1245, 0.5149], ["C", "8f", 0.1856, 0.0998, 0.4087], ["C", "8f", 0.224, 0.1257, 0.667], ["H", "8f", 0.0081, 0.0155, 0.8574], ["H", "8f", 0.0541, 0.1892, 0.4841], ["H", "8f", 0.1113, 0.4437, 0.1693], ["H", "8f", 0.1073, 0.2501, 0.7012], ["H", "8f", 0.1383, 0.1542, 0.3121], ["H", "8f", 0.1426, 0.5026, 0.3346], ["H", "8f", 0.1604, 0.0821, 0.9939], ["H", "8f", 0.2099, 0.4149, 0.5516], ["H", "8f", 0.248, 0.1977, 0.8534], ["N", "8f", 0.1676, 0.4427, 0.2761], ["N", "8f", 0.1907, 0.1968, 0.7465], ["Cl", "8f", 0.0737, 0.3566, 0.9448]], "relaxed_in": "r²SCAN+rVV10", "starting_structure": "a measured one from the Crystallography Open Database"}, "ground_state": {"method": "r²SCAN+rVV10", "program": "dft", "energy_above_hull_meV_per_atom": 134, "magnetic_order": "none"}, "notes_on_the_results": {"notes": ["Every transition is moved up by 0.99 eV, which makes the least direct gap 5.71 eV, as in HSE06. The band gap in HSE06 is 5.68 eV, and without phonons nothing is absorbed between the two.", "The transition across r²SCAN+rVV10's least direct gap, at Γ, is forbidden or nearly so: its Kane energy 2|p|²/m is under 0.01 eV. The first transition at that point whose mean Kane energy is 1 eV or more lies 0.68 eV higher.", "Some polarisation reaches 1 per μm at 5.76 eV, and at 5.86 eV all of them do, a spread of 0.09 eV. The first polarisation lies at 24° from a and the last at 17° from c, 55° apart.", "Up to 13 eV, the mean ε₂, smoothed by 0.1 eV, has peaks of 2.3 at 6.7 eV, 2.6 at 7.4 eV and 3.2 at 11.7 eV."]}, "run_times": {"this_property": ["HSE06 single point with band energies (64 atoms, 9 k-points, bands at 5 k-points): 22 s on 16 vCPUs (AMD EPYC).", "r²SCAN+rVV10 single point with independent-particle optics (64 atoms, 32 k-points, 16-point k-mesh for the optics, 230 bands, k·p interpolation between the k-points): 35 s on 16 vCPUs (AMD EPYC).", "r²SCAN+rVV10 single point with independent-particle optics (64 atoms, 32 k-points, 1 k-point for the optics, 101 empty bands): 20 s on 16 vCPUs (AMD EPYC).", "Together these used 21 vCPU-minutes."]}}